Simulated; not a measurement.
{"step": "Rh(CH3CH(CH2)CH3)F3* → RhF3* + CH3CH(CH2)CH3*", "abbreviations": {"CH3CH(CH2)CH3": "isobutyl, C4H9"}, "face": "RhAl(110)", "about": "Part of a network of reactions for the thermal atomic layer deposition of RhAl on itself. The slab was cut from the crystal at rev-vdW-DF2's lattice (a = 2.990 Å), and is 6.4 Å thick, with its lowest 50% of atoms held and Al and Rh outermost. In rev-vdW-DF2 it had the lowest surface energy of 8 endings of 5 low-index faces that aren't polar, each in its smallest cell, at chemical potentials midway between those of the film's equilibria with its two neighbouring solids. In rev-vdW-DF2's tests of this slab with Cl, CO and an adatom, a finer k-mesh than the energies' moved an energy of adsorption by up to 0.04 eV (2.3%), a wider cell (where the site was the same) by 0.009 eV (0.5%), and more held layers by 0.06 eV (3.7%), where the percentages are of those energies' mean size.", "method": "Plane-wave PAW DFT in our DFT code. rev-vdW-DF2 made the structures and vibrations, from starts that learned potentials proposed, and r²SCAN+rVV10, optB88-vdW and RPBE are single points on those structures. optB88-vdW is close kin to rev-vdW-DF2, so their agreement shows little, and RPBE has no dispersion, so it binds large fragments too weakly. A star marks what is adsorbed. Each fragment is alone in its cell on a clean face, where a film that grows is crowded and rough. Energies are electronic, with no zero-point energy unless they say so. The slab is Al32Rh32, with its lowest 32 atoms held, in a cell of 1.01 nm² by 25 Å, with a dipole correction. Its k-mesh is 2×2 shifted for structures and 3×3 for energies, which are extrapolated from a Gaussian smearing of 0.2 eV. Each energy had a search for lower electronic states. rev-vdW-DF2's also tested for a magnet, and the other methods have spin only where it found one. Wavenumbers are with the slab held still, so by the reduced mass the stretch of a bond to one of its atoms is too low, by up to about half where that atom is much the lighter. Reactants and products are each at their lowest found, and apart, from runs that aren't among those timed here. Atoms count as bonded within 1.22 times the sum of their covalent radii plus 0.1 Å, and hollows of different stacking aren't told apart.", "search": "The learned potential PET-MAD began 18 scans and 40 guesses with the bonds half made, and refined the lowest, which it also tried at 24 other places. Another learned potential climbed from 32 copies of the lowest tops. DFT tried 3 of the lowest paths, and a lower one may exist. Moves between sites and conformers are taken to be faster than the step. One calculator jumped between all these structures, which is the likely cause of any warning on its trajectory's energy.", "known_errors": ["Against 15 barriers of small molecules on Ru, Rh, Ir and NiAl, derived from measurements (three are those of functionals that match molecular beams, one of them RPBE), the mean absolute error was 0.41 eV (46% of the mean size) in rev-vdW-DF2, 0.50 (55%) in r²SCAN+rVV10, 0.35 (39%) in optB88-vdW and 0.16 (18%) in RPBE. On average rev-vdW-DF2 put the 7 from the gas 0.56 eV (77%) too low, the 5 splittings on the surface 0.29 eV (31%) too low and the 3 recombinations 0.28 eV (22%) too high. In rev-vdW-DF2, 29 differences between them of over 0.2 eV (0.87 on average) were 58% off, and 86% had the right sign. So rev-vdW-DF2 missed our pass mark (0.2 eV and 25%, with differences under 50% off and 85% right in sign). RPBE met it. Trends between faces are barely tested. No measured case had a halogen, a precursor or a large ligand, or was on Mo or a silicide.", "In all 26 whole reactions that were checked against tabulated enthalpies (of metal halides, carbonyls and RuO₄), all four methods put the way from the gaseous precursor to the film too far uphill, by a mean 1.6 to 1.9 eV a molecule (47% to 57% of the mean size). Their spread doesn't show this error, and how it's shared among the steps is unknown.", "A random 162 steps were searched again on PET-MAD alone, about three times as hard and from another seed. In rev-vdW-DF2 its top was over 0.1 eV lower (about 14% of a typical barrier) in 24, and that much higher in 11. Only 10 of the lower ones were converged saddles that lead to the products, and those were at most 0.5 eV lower.", "As a test of the program alone, VASP made r²SCAN+rVV10 single points on the same structures for 1099 steps of smaller fragments without spin. Its barriers differed from our DFT code's by a mean 0.004 eV (0.6% of their mean size), and by at most 0.03."], "outcome": "The top is a saddle that was converged on DFT's forces, with a negative curvature along its mode. DFT relaxations from its two sides gave the structures before and after it. Those could stop at 0.05 eV/Å, so either may be a shelf and no true minimum.", "top_above_the_reactants_eV": {"rev-vdW-DF2": 1.16, "r²SCAN+rVV10": 1.08, "optB88-vdW": 1.18, "RPBE": 1.13, "range": "0.10 eV, 9% of their mean size (0.10 eV without RPBE)"}, "reaction_energy_eV": {"rev-vdW-DF2": 1.16, "r²SCAN+rVV10": 1.24, "optB88-vdW": 1.33, "RPBE": 0.91, "range": "0.42 eV, 36% of their mean size (0.17 eV without RPBE)", "signs": "agree"}, "rates": {"about": "By transition-state theory, at kT/h over the highest in free energy of the top and the two sides, with no tunnelling, diffusion or count of equivalent paths. Where two fragments meet, a constant is per site, and is to be multiplied by both coverages. The adsorbate's atoms vibrate harmonically on a rigid slab, with imaginary modes and those under 50 cm⁻¹ raised to that, which understates the entropy of what is loosely bound.", "°C": [200, 300, 400], "forward": {"rev-vdW-DF2_zero_point_change_to_the_top_eV": -0.05, "rev-vdW-DF2_prefactor_over_the_top_at_300_°C_per_s": "1.2e+13", "log10_rate_constant_per_s": {"rev-vdW-DF2": [1.1, 3.3, 4.8], "r²SCAN+rVV10": [0.2, 2.6, 4.3], "optB88-vdW": [-0.8, 1.8, 3.7], "RPBE": [1.6, 3.6, 5.1], "range": [2.4, 1.8, 1.4], "range_without_RPBE": [1.9, 1.5, 1.1]}}, "backward": {"rev-vdW-DF2_zero_point_change_to_the_top_eV": -0.07, "rev-vdW-DF2_prefactor_over_the_top_at_300_°C_per_s": "2.8e+12", "log10_rate_constant_per_s": {"rev-vdW-DF2": [13.0, 13.0, 13.0], "r²SCAN+rVV10": [13.0, 13.1, 13.1], "optB88-vdW": [13.0, 13.1, 13.1], "RPBE": [10.9, 11.2, 11.4], "range": [2.1, 1.9, 1.7], "range_without_RPBE": [0.0, 0.1, 0.1]}}}, "in_rev-vdW-DF2": {"apart": {"Rh(CH3CH(CH2)CH3)F3*": "Rh to 1 Rh; F to 1 Al (×3)", "RhF3*": "Rh to 2 Al and 2 Rh; F to 1 Al (×2)", "CH3CH(CH2)CH3*": "C to 1 Rh"}, "along_the_path": {"before": {"eV_against_the_top_on_the_structures_mesh": -0.04, "parting_Rh1–C2_Å": 2.53, "bonded": "Rh to 2 Al and 1 Rh; C to 1 Rh; F to 1 Al (×3)"}, "top": {"eV_against_the_top_on_the_structures_mesh": 0.0, "parting_Rh1–C2_Å": 2.67, "bonded": "Rh to 1 Al and 1 Rh; C to 1 Rh; F to 1 Al (×3)"}, "after": {"eV_against_the_top_on_the_structures_mesh": -0.05, "parting_Rh1–C2_Å": 3.25, "bonded": "Rh to 2 Al and 1 Rh; C to 1 Rh; F to 1 Al (×3)"}}, "at_the_top": {"bonds_to_the_slab_Å": {"Rh1–Rh(s)": [2.53], "Rh1–Al(s)": [3.08], "C2–Rh(s)": [2.18], "F15–Al(s)": [1.79], "F16–Al(s)": [1.78], "F17–Al(s)": [1.79]}, "own_bonds_Å": {"Rh1–H3": 1.82, "C2–H3": 1.18, "C2–C5": 1.54, "C5–C7": 1.53, "C5–C11": 1.53, "Rh1–F15": 2.25, "Rh1–F16": 2.24, "Rh1–F17": 2.18}, "bader_charge_e": -2.07, "bader_charges_e": {"Rh1": 0.62, "C2": -0.18, "C5": 0.07, "C7": 0.02, "C11": 0.01, "F15": -0.84, "F16": -0.83, "F17": -0.82}, "work_function_eV": {"clean": 5.05, "with_it": 4.85}, "d_band_centre_of_the_bonded_atoms_when_clean_eV": -1.61, "moment_of_the_cell_μB": 0.87, "largest_move_of_a_slab_atom_Å": 0.45, "wavenumbers_cm-1": "95i 47 58 69 91 95 126 127 146 172 175 198 221 230 240 276 304 390 404 412 419 440 533 660 806 891 921 936 959 1028 1091 1130 1195 1279 1287 1336 1358 1395 1407 1424 1443 1446 2056 2772 2813 2931 2955 2996 2999 3003 3005", "structure_Å": "Rh1 0.00 0.00 2.21; C2 2.02 1.74 2.07; H3 1.71 0.61 2.19; H4 1.24 2.36 2.54; C5 3.30 1.86 2.90; H6 4.15 1.41 2.34; C7 3.19 1.06 4.21; H8 4.11 1.15 4.80; H9 2.35 1.44 4.82; H10 3.01 0.00 4.01; C11 3.62 3.32 3.19; H12 4.57 3.42 3.73; H13 3.70 3.92 2.26; H14 2.82 3.78 3.81; F15 0.77 -2.12 2.14; F16 -2.13 -0.62 1.92; F17 -0.90 1.97 1.99; Al(s) -0.74 2.23 0.23; Rh(s) 0.21 -0.24 -0.30; Rh(s) 1.89 2.17 -0.07; Al(s) 1.06 -2.62 0.45; Al(s) -2.44 -0.26 0.19"}}, "notes": ["In r²SCAN+rVV10, optB88-vdW the top lies below the reactants or the products, so the barrier is only the rise to the higher of those."], "run_times": ["a search for a fragment's poses with the learned potential PET-MAD (81 atoms): 554 s on 16 vCPUs (AMD EPYC).", "a search for a step's saddles with the learned potential PET-MAD (81 atoms): 1,755 s on 16 vCPUs (AMD EPYC).", "rev-vdW-DF2 search for a saddle and its ends in our DFT code, with the learned potential PET-MAD choosing the steps, 2 runs (81 atoms): 1,188 to 6,430 s each on 16 vCPUs (Intel Xeon).", "rev-vdW-DF2 relaxation of a slab in our DFT code (64 atoms): 21 s on 16 vCPUs (AMD EPYC).", "rev-vdW-DF2 single point on a slab in our DFT code, with a search for lower electronic states, 3 runs (64 to 81 atoms): 12 to 153 s each on 16 vCPUs (AMD EPYC).", "r²SCAN+rVV10 single point on a slab in our DFT code, with a search for lower electronic states, 2 runs (64 to 81 atoms): 72 to 330 s each on 16 vCPUs (AMD EPYC).", "optB88-vdW single point on a slab in our DFT code, with a search for lower electronic states, 2 runs (64 to 81 atoms): 21 to 166 s each on 16 vCPUs (AMD EPYC).", "RPBE single point on a slab in our DFT code, with a search for lower electronic states, 2 runs (64 to 81 atoms): 18 to 263 s each on 16 vCPUs (AMD EPYC, Intel Xeon).", "searches for saddles and their ends with a learned potential, and not DFT (81 atoms): 22 s on one shared H100.", "rev-vdW-DF2 force constants of an adsorbate by finite differences in our DFT code, 3 runs (81 atoms): 404 to 2,128 s each on 16 vCPUs (AMD EPYC, Intel Xeon)."]}